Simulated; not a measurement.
{"formula": "ZrCo2Ni", "space_group": "Cmcm", "property": "Bader charges", "method": {"name": "r²SCAN, with Bader's analysis of the density", "program": "our DFT code", "known_error": "In our tests on over 100 crystals, our DFT code's and VASP's mean charges of an element differed by 0.01 e in the median, and by about 0.3 e at most, in perchlorates, where our DFT code's match a calculation with all the electrons."}, "notes": ["A Bader charge is not an oxidation state: in a salt it's usually smaller, and in an alloy it also counts how the atoms share the space.", "Our own script averages the atoms' charges, and gives any maximum of the density on a bond between two like atoms of a non-metal or metalloid to those atoms.", "Electrons between the atoms, as in an electride, count as an atom's unless the density has a maximum there.", "The remaining notes are on the crystal's structure and ground state.", "r²SCAN puts the magnetic metals Cr, Fe and Co too low in energy beside many of their compounds, so one that has been made can seem unstable, most of all where that element is among its competing phases.", "r²SCAN can give a metal moments that are too large, or that the real one lacks, and can choose the wrong order."], "structure": {"cell": {"a": 5.04, "b": 9.632, "c": 4.381}, "sites": [["Zr", "4c", 0, 0.1867, 0.25], ["Co", "8g", 0.2541, 0.4308, 0.25], ["Ni", "4c", 0, 0.651, 0.25]], "relaxed_in": "r²SCAN", "starting_structure": "a calculated one from the Open Quantum Materials Database"}, "values": {"mean_charges_e": {"Zr": 1.54, "Co": -0.38, "Ni": -0.78}, "mean_basin_volumes_Å3": {"Zr": 12.6, "Co": 13.3, "Ni": 14.0}}, "ground_state": {"method": "r²SCAN", "program": "our DFT code", "energy_above_hull_meV_per_atom": 90, "magnetic_order": "antiferromagnetic"}, "run_times": {"this_property": ["Our DFT code, r²SCAN single point with Bader charges (16 atoms, 432 k-points, spin-polarised): 61 s on 16 vCPUs (Intel Xeon)."]}}